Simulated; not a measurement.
{"formula": "CaAl2O4", "space_group": "P2_1/m", "property": "Raman spectrum", "method": {"name": "harmonic modes at Γ, from force constants, Born charges and Raman tensors by perturbation theory in r²SCAN, with Placzek's formula for a powder's areas at 532 nm and 300 K, off resonance", "program": "The DFT code, with our own scripts for the modes, their symmetries and their areas", "known_error": "In our tests on 40 insulators, half of 110 measured Raman lines were met within 1.4%, and nine in ten within 7%; the line of largest area was the one that is measured strongest in 8 of 10 crystals (whose spectra we took from memory), and no efficiency was set against a measured one."}, "notes": ["Strongest means of largest area. Widths aren't calculated, and a narrow line may stand taller.", "The remaining notes are on the crystal's structure and ground state.", "The gap in r²SCAN is typically 20 to 30% too narrow, by our tests."], "values": {"lines_allowed_by_symmetry": 21, "strongest_line_cm-1": 450, "strongest_line_percent_of_area": 16, "strongest_line_efficiency_1e-9_per_cm_per_sr": 8.9, "total_efficiency_1e-9_per_cm_per_sr": 56, "lines": [{"frequency_cm-1": 205, "symmetry": "Bg", "area_percent_of_strongest": 42, "kinetic_energy_and_motion": "Ca 95%"}, {"frequency_cm-1": 246, "symmetry": "Ag", "area_percent_of_strongest": 52, "kinetic_energy_and_motion": "Ca 70%, Al 22%"}, {"frequency_cm-1": 254, "symmetry": "Ag", "area_percent_of_strongest": 77, "kinetic_energy_and_motion": "Al 48%, O 41%"}, {"frequency_cm-1": 307, "symmetry": "Bg", "area_percent_of_strongest": 51, "kinetic_energy_and_motion": "Al 51%, O 48%"}, {"frequency_cm-1": 406, "symmetry": "Ag", "area_percent_of_strongest": 51, "kinetic_energy_and_motion": "Al 50%, O 50%"}, {"frequency_cm-1": 450, "symmetry": "Ag", "area_percent_of_strongest": 100, "kinetic_energy_and_motion": "O 81%, Al 19%"}, {"frequency_cm-1": 544, "symmetry": "Ag", "area_percent_of_strongest": 39, "kinetic_energy_and_motion": "O 66%, Al 33%; stretches Al–O"}, {"frequency_cm-1": 718, "symmetry": "Ag", "area_percent_of_strongest": 41, "kinetic_energy_and_motion": "O 61%, Al 39%; stretches Al–O"}, {"frequency_cm-1": 756, "symmetry": "Bg", "area_percent_of_strongest": 6, "kinetic_energy_and_motion": "O 98%; stretches Al–O"}], "other_lines_cm-1": [272, 337, 350, 354, 423, 455, 476, 530, 582, 635, 636], "optical_modes_by_where_symmetry_allows_them": {"Raman": "14Ag + 7Bg", "infrared": "6Au + 12Bu"}, "mean_electronic_permittivity": 3.08}, "structure": {"cell": {"a": 5.559, "b": 3.761, "c": 7.052, "beta": 101.4}, "sites": [["Ca", "2e", 0.2313, 0.25, 0.4282], ["Al", "2e", 0.3464, 0.25, 0.8712], ["Al", "2e", 0.8442, 0.25, 0.8877], ["O", "2e", 0.0424, 0.25, 0.6969], ["O", "2e", 0.1433, 0.25, 0.0746], ["O", "2e", 0.5568, 0.25, 0.6934], ["O", "2e", 0.6421, 0.25, 0.0715]], "relaxed_in": "r²SCAN", "starting_structure": "a calculated one from the Materials Project"}, "ground_state": {"method": "r²SCAN", "program": "dft", "energy_above_hull_meV_per_atom": 0, "magnetic_order": "none"}, "notes_on_the_results": {"notes": ["Of the 21 lines, 9 are described in full, and 1 of the highest isn't listed at all. What is described has about 73% of the area, and takes in the 8 strongest.", "A separate calculation of its harmonic spectrum, by frozen waves, found no imaginary mode at its own wavevectors."]}, "run_times": {"this_property": ["r²SCAN DFPT Γ-point phonons, permittivity and Born charges with their ground state (14 atoms, 60 k-points): 2.3 min on 16 vCPUs (AMD EPYC).", "r²SCAN DFPT Raman tensors and χ⁽²⁾ with their ground state (14 atoms, 36 k-points, 96-point k-mesh for the field's response in a reduced basis): 2.7 min on 16 vCPUs (AMD EPYC).", "Together these used 79 vCPU-minutes."]}}